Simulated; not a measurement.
{"formula": "KAmSe2", "space_group": "R-3m", "property": "band gap", "method": {"name": "HSE06, without phonons or spin–orbit coupling", "program": "our DFT code", "known_error": "We have no test on such magnets, and in our tests on four magnetic dioxides of actinides HSE06 missed the measured gap by 0.3 eV on average."}, "notes": ["The least direct gap is taken within one spin.", "With americium this gap may depend on the code: in our one test, of its diiodide, VASP's was 0.4 eV narrower than our DFT code's.", "HSE06's band edges were sought on its k-mesh, at points where the ground state's bands lie at or near their edges, and where its own levels pointed to a narrower gap. So a place that symmetry doesn't fix is usually taken from those bands, and is only rough.", "HSE06 with spin–orbit coupling isn't set up here for magnets.", "Spin–orbit coupling, which is left out, splits a partly filled f shell, and may change this gap markedly.", "Coordinates of k are in the reciprocal axes of the conventional cell.", "The remaining notes are on the crystal's structure and ground state.", "Nearly all the compounds of Am from which the hull is built are copies of like elements' compounds, so a missing competing phase is likelier than usual.", "A partly filled 5f shell has several states in r²SCAN, and a calculation can end in one that is up to 0.1 eV per atom above the lowest, with another gap and another ranking of the magnetic orders. In our tests against measurement, r²SCAN bound trivalent americium too weakly, by about 0.8 eV for each Am atom, and tetravalent by 0.4. So it can make americium divalent where it really isn't.", "The ground state's moments on americium are the spins alone, without the orbital moments that spin–orbit coupling brings. In trivalent americium, the usual kind, the orbital moment cancels the spin, so americium may really have no moment.", "r²SCAN puts the filled 5f levels of americium too high and the empty ones too low, which can close a gap, and then makes its magnetic order unreliable.", "r²SCAN+rVV10 can give a metal moments that are too large, or that the real one lacks, and can choose the wrong order."], "caution": "The crystal's structure or ground state is in some doubt; see the notes after the results.", "values": {"band_gap_eV": 1.01, "gap_type": "indirect", "valence_top_at": "Γ", "conduction_bottom_at": "near k = (0.33, 0.33, 0.33)", "least_direct_gap_eV": 1.69, "least_direct_gap_at": "zone-boundary point k = (0, 0, 1.5)", "band_gap_with_spin_orbit_eV": null}, "structure": {"cell": {"a": 4.308, "c": 22.326}, "sites": [["K", "3a", 0, 0, 0], ["Am", "3b", 0, 0, 0.5], ["Se", "6c", 0, 0, 0.236]], "relaxed_in": "r²SCAN+rVV10", "starting_structure": "a guess, made by putting other elements into another crystal's structure, with its cell estimated from like compounds, by learned potentials and a fit to DFT's volumes"}, "ground_state": {"method": "r²SCAN+rVV10", "program": "our DFT code", "energy_above_hull_meV_per_atom": 0, "band_gap_eV": 0.0, "band_gap_with_spin_orbit_eV": 0.0, "magnetic_order": "ferromagnetic", "kind_of_order_is_decided_in_this_method": false}, "notes_on_the_results": {"notes": ["Both edges belong to the majority spin.", "The structure was relaxed as a metal's, since r²SCAN+rVV10 leaves it no gap.", "The remaining notes are on the crystal's structure and ground state.", "The magnetic order is undecided, since the lowest states are too close to rank with confidence."]}, "run_times": {"this_property": ["Our DFT code, HSE06 single point with band energies, 3 runs (4 atoms, 196 k-points, spin-polarised): from 58 s to 1.7 min (both of those: bands at 3 k-points) on 16 vCPUs (AMD EPYC), summing to 4.1 min.", "Our DFT code, PBEsol+U single point, 2 runs (4 atoms, 25 k-points, spin-polarised): 3 to 14 s each on 4 vCPUs.", "Our DFT code, PBEsol+U search for the lowest filling of the orbitals (4 atoms, 25 k-points, spin-polarised, light settings): 21 s on 4 vCPUs (AMD EPYC).", "Together these used 68 vCPU-minutes."]}}